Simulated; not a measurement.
{"reaction": "[MoO(OH)₃(H₂O)] + C₆H₆O₂ ⇌ [MoO(C₆H₄O₂)(OH)(H₂O)₂] + H₂O", "what": "Exchange of hydroxide, oxide or water for C₆H₆O₂, to give Mo(V) with 1 × catecholate, at a net charge of 0", "ligand": {"name": "catecholate", "as_a_neutral_molecule": "C₆H₆O₂", "SMILES_without_its_movable_protons,_and_with_its_donors_numbered": "[O-:1]c1ccccc1[O-:2]"}, "about": "An equilibrium in water at 25 °C and infinite dilution, of the sort that decides what wet etches, cleans and polishes dissolve and keep in solution. A complex here has one central atom, and is given in its lowest form found, with whatever number of bound waters that has. Ions and ligands are crossed to fill series, so many of these species would really precipitate, polymerise or react further, or form too slowly to be seen, and none of that is considered.", "series": ["Exchange of hydroxide, oxide or water for C₆H₆O₂, to give M(V) with 1 × catecholate, at a net charge of 0", "Exchange of hydroxide, oxide or water for L, with a charge of 0, to give Mo(V) with 1 × L, at a net charge of 0", "Exchange of hydroxide, oxide or water for C₆H₆O₂, to give Mo(V) with n × catecholate, at a net charge of 0", "Exchange of hydroxide, oxide or water for C₆H₆O₂, to give Mo(V) with 1 × catecholate, at a net charge of q"], "method": {"solvent": "There are two models of the water, both inside a continuum. The fuller one gives each solute 12 explicit outer waters, beyond any that are bound to its centre. The other has no outer waters. The continuum has no hydrogen bonds, and hydrates small or highly charged ions too weakly, so without outer waters a reaction that neutralises charge is often too favourable by many powers of ten.", "structures": "The learned potential OrbMol-v2, with a cheap continuum and corrections from DFT, searched the number of bound waters, the donors, the protons' places, the shape and the conformation. The lowest forms were then relaxed in B3LYP-D4 by PySCF, in C-PCM water with SMD's radii, with def2-SVP on H to F, def2-TZVP on heavier atoms (less the main groups' f functions), and diffuse functions on N, chalcogens and halogens. They were ranked by their free energy in ωB97M-V, the main method, less 8 kJ/mol for each bound water, which is our estimate of its gain from outer waters. The lowest was given outer waters, as were any close second and any likely form with one or two more bound waters, which may last only among outer ones. The lowest of those was then taken, by that method and the potential's vibrations, or by DFT's own where those were in doubt. It's used in every method. The model with no outer waters uses the form from which that cluster was begun, which needn't be its own lowest. Except under its clusters, a species is described below as it is with no outer waters.", "outer_waters": "The learned potential searched about 250 arrangements of the outer waters on that form, and B3LYP-D4 relaxed the whole of the likeliest cluster in which the solute keeps its protons and ligands. Its vibrations are from one-sided differences of DFT's forces, less the potential's estimate of their anharmonic error. A solute X has the chemical potential of X(H₂O)₁₂, less that of (H₂O)₁₂ at a twelfth of the liquid's concentration. One minimum so stands for the liquid's many arrangements. Bound waters may come off as it relaxes, which leaves more than 12 outer ones, and those further ones are subtracted at water's own chemical potential. The solute's conformation isn't searched again among the waters, so it may keep an inner hydrogen bond that they would really open. A free ligand, or an ion with only water's ligands, usually has the mean of two or three independent searches. Any CCSD(T) value with outer waters is ωB97M-V's, plus what CCSD(T) changes in the reaction without them, in which each proton is for this counted as H₃O⁺ less H₂O. There is none if a species has another form among the waters.", "free_energies": "All methods share the terms for nuclear motion: a rigid rotor with B3LYP-D4's unscaled harmonic vibrations, from differences of its forces, with Grimme's free-rotor entropy for modes under about 100 cm⁻¹. Small imaginary wavenumbers, which waters' nearly free turns often give, count as real. The terms include the spin's multiplicity and the symmetry number, which for a complex and its clusters is that of its donors on the nearest ideal polyhedron, halved if it's chiral and its ligand isn't. A linear complex has the whole molecule's, if that is larger. Other forms, conformers and orbital degeneracy aren't counted. Solutes are at 1 mol/L, and water is the pure liquid.", "stand_ins": "So it searched again, with a closed-shell element standing in for the centre, for the outer waters of [MoO(OH)₃(H₂O)], and for the outer waters of [MoO(C₆H₄O₂)(OH)(H₂O)]. DFT relaxed both results with the real element, and the second was taken if it was clearly lower or a new form.", "energies": "Final energies are single points by PySCF, in the def2-TZVPD basis with density fitting, in SMD's continuum of water at 25 °C, with SMD18's radii for Br and I and at least 2 Å for each metal. Elements past Kr have def2's scalar-relativistic core potentials, and there is no other relativity, no spin–orbit coupling and no counterpoise correction. The second continuum is C-PCM, with 1.2 times the van der Waals radii (1.32 Å for H, and at least 2.4 Å for metals) and no surface tensions. The values in a vacuum are on the same structures. There most ions with two or more negative charges don't bind their last electrons, which only the basis holds in. Open shells are unrestricted. Several fillings of the centre's open shell were tried where its levels lie close.", "water": "With outer waters, a water molecule's chemical potential is the step from (H₂O)₁₂ to (H₂O)₁₃, by the means of about 16 searches of each. Without them, it's that of one molecule in the continuum, at 55.34 mol/L.", "properties": "Charges, spins and Wiberg's bond orders are of ωB97M-V's orbitals in SMD, in intrinsic atomic orbitals that are built on the free atoms' Hartree–Fock orbitals. The frontier levels are that calculation's too, where the lowest empty one is often a diffuse state, and the dipole is about the centre of mass.", "tests": "Of 464 species that were searched again with twice the starts, 13 came out over 14 kJ/mol lower with outer waters, which is 2.5 powers of ten in a constant, and 13 as much higher. The largest fall was 25 kJ/mol. Of 925 searches of outer waters on ions that had several, 1 ended over 25 kJ/mol above their middle one, or the lower of two. Such a stray is left out, but wouldn't be noticed in a complex with a ligand, which nearly always has only one. In 189 reactions with no outer waters, ωB97M-V/def2-QZVPPD was 2.9 kJ/mol from the main method on average (4.2% of their free energies' mean size). In 189 reactions with no outer waters, ωB97M-V by Psi4 was 0.9 kJ/mol from the main method on average (1.3% of their free energies' mean size).", "runs": "The runs below include those on rival forms, whose warnings needn't apply to the forms that are used."}, "results": [{"model": "with 12 outer waters", "equation": "[MoO(OH)₃(H₂O)] + C₆H₆O₂ ⇌ [MoO(C₆H₄O₂)(OH)(H₂O)₂] + H₂O", "known_error": "We found too few measured constants of this sort to check it. As a rough guide, this is the check of our binding constants. Against 553 binding constants that were measured, or follow from measured constants, ωB97M-V's values with 12 outer waters were 2.5 powers of ten off on average (50% of their mean size), with a mean error of +1.8.", "scatter": "Independent searches of one solute's outer waters scatter by about 6 kJ/mol, which here is a standard deviation of about 1.4 in the value.", "log₁₀ K of exchange": {"ωB97M-V": 3.2, "PBE0-D3(BJ)": 3.4, "r²SCAN-D4": 3.5}, "agreement": "The 3 methods agree in sign, and span 0.3, or 9% of ωB97M-V's value. They share the structures and the model of the water, whose errors aren't in that spread."}, {"model": "with no outer waters", "equation": "[MoO(OH)₃(H₂O)] + C₆H₆O₂ ⇌ [MoO(C₆H₄O₂)(OH)(H₂O)] + 2 H₂O", "known_error": "We found too few measured constants of this sort to check it. As a rough guide, this is the check of our binding constants. Against 553 binding constants that were measured, or follow from measured constants, ωB97M-V's values with no outer waters were 9.3 powers of ten off on average (185% of their mean size), with a mean error of +9.3.", "log₁₀ K of exchange": {"ωB97M-V": 4.6, "PBE0-D3(BJ)": 5.2, "r²SCAN-D4": 4.9, "LC-ωPBE-D3(BJ)": 5.4}, "agreement": "The 4 methods agree in sign, and span 0.8, or 17% of ωB97M-V's value. They share the structures and the model of the water, whose errors aren't in that spread.", "in_another_continuum": {"ωB97M-V in C-PCM": 3.9}}], "free_energy's_parts_kJ_per_mol": {"ωB97M-V energy in a vacuum": 8.9, "ωB97M-V SMD solvation": -22.4, "B3LYP-D4 nuclear motion, with spin and symmetry": -13.0, "total with no outer waters": -26.5, "ωB97M-V change to the model with outer waters": 8.1, "total with 12 outer waters": -18.4}, "species": [{"species": "[MoO(OH)₃(H₂O)]", "spin": "doublet", "spins_tried": ["doublet"], "ωB97M-V_⟨S²⟩": 0.755, "coordination_number": 5, "shape": "distorted trigonal bipyramidal", "opposite_each_other": ["H₂O and OH"], "bonds_to_the_centre": [{"donor": "O", "B3LYP-D4_lengths_Å": [1.694], "ωB97M-V_bond_orders": [1.79]}, {"donor": "OH", "B3LYP-D4_lengths_Å": [1.934, 1.94, 1.941], "ωB97M-V_bond_orders": [0.76, 0.72, 0.72]}, {"donor": "H₂O", "B3LYP-D4_lengths_Å": [2.186], "ωB97M-V_bond_orders": [0.29]}], "ωB97M-V_charges_e": {"Mo": 1.84, "OH, on average": -0.47, "O": -0.63, "H₂O": 0.2}, "ωB97M-V_spin_on_the_centre": 0.99, "most_positive_proton": {"on": "O", "ωB97M-V_charge_e": 0.447, "B3LYP-D4_bond_length_Å": 0.973}, "ωB97M-V_levels_eV": {"highest filled": -9.042, "lowest empty": 0.038}, "ωB97M-V_dipole_D": 5.9, "ωB97M-V_SMD_solvation_energy_kJ_per_mol": -112.2, "B3LYP-D4_zero_point_energy_kJ_per_mol": 178.0, "symmetry_number": 1, "searched": {"relaxations by the learned potential": 264, "constitutions ranked by DFT": 15, "forms that DFT began to relax": 6}, "other_forms": [{"form": "[MoO(OH)₃(H₂O)₂]", "spin": "doublet", "shape": "octahedral", "donors": {"O": 1, "OH": 3, "H₂O": 2}, "free_energy_above_it_with_no_outer_waters_kJ_per_mol": {"ωB97M-V": 12.3, "PBE0-D3(BJ)": 17.5, "r²SCAN-D4": 11.6, "LC-ωPBE-D3(BJ)": 15.5}}], "forms_compared_with_outer_waters": {"about": "Each is from its own search, and as DFT left it. Their free energies are by ωB97M-V and the learned potential's vibrations, and are unsure by about 10 kJ/mol. ", "forms": [{"form": "[MoO(OH)₃(H₂O)]", "spin": "doublet", "shape": "trigonal bipyramidal", "donors": {"OH": 3, "O": 1, "H₂O": 1}, "free_energy_kJ_per_mol": 0}, {"form": "[MoO(OH)₃(H₂O)₂]", "spin": "doublet", "shape": "octahedral", "donors": {"O": 1, "OH": 3, "H₂O": 2}, "free_energy_kJ_per_mol": 7}]}, "its_clusters_with_outer_waters": [{"hydrogen_bonds_given_to_the_outer_waters": 5, "hydrogen_bonds_taken_from_them": 6, "ωB97M-V_charge_on_them_e": 0.0, "B3LYP-D4_bonds_to_the_centre_Å": {"O": [1.686], "OH": [1.956, 1.964, 1.967], "H₂O": [2.107]}, "ωB97M-V_chemical_potential_less_that_with_no_outer_waters_kJ_per_mol": -11.5}, {"hydrogen_bonds_given_to_the_outer_waters": 5, "hydrogen_bonds_taken_from_them": 5, "ωB97M-V_charge_on_them_e": 0.06, "B3LYP-D4_bonds_to_the_centre_Å": {"O": [1.688], "OH": [1.952, 1.966, 1.971], "H₂O": [2.087]}, "ωB97M-V_chemical_potential_less_that_with_no_outer_waters_kJ_per_mol": -6.6}]}, {"species": "C₆H₆O₂", "spin": "singlet", "the_ligands'_movable_protons_are_on": {"phenolic O": 2}, "most_positive_proton": {"on": "O", "ωB97M-V_charge_e": 0.426, "B3LYP-D4_bond_length_Å": 0.97}, "ωB97M-V_most_negative_donor's_charge_e": -0.57, "ωB97M-V_levels_eV": {"highest filled": -8.312, "lowest empty": 1.026}, "ωB97M-V_dipole_D": 3.54, "ωB97M-V_SMD_solvation_energy_kJ_per_mol": -33.1, "B3LYP-D4_zero_point_energy_kJ_per_mol": 284.4, "symmetry_number": 1, "searched": {"relaxations by the learned potential": 132, "constitutions ranked by DFT": 1, "forms that DFT began to relax": 2}, "its_clusters_with_outer_waters": [{"hydrogen_bonds_given_to_the_outer_waters": 2, "hydrogen_bonds_taken_from_them": 3, "ωB97M-V_charge_on_them_e": 0.05, "ωB97M-V_chemical_potential_less_that_with_no_outer_waters_kJ_per_mol": 5.6}, {"hydrogen_bonds_given_to_the_outer_waters": 2, "hydrogen_bonds_taken_from_them": 3, "ωB97M-V_charge_on_them_e": 0.03, "ωB97M-V_chemical_potential_less_that_with_no_outer_waters_kJ_per_mol": 10.7}, {"hydrogen_bonds_given_to_the_outer_waters": 2, "hydrogen_bonds_taken_from_them": 3, "ωB97M-V_charge_on_them_e": 0.04, "ωB97M-V_chemical_potential_less_that_with_no_outer_waters_kJ_per_mol": 4.7}]}, {"species": "[MoO(C₆H₄O₂)(OH)(H₂O)]", "spin": "doublet", "spins_tried": ["doublet"], "ωB97M-V_⟨S²⟩": 0.755, "coordination_number": 5, "shape": "distorted trigonal bipyramidal", "opposite_each_other": ["H₂O and phenolic O of C₆H₄O₂"], "bonds_to_the_centre": [{"donor": "phenolic O of C₆H₄O₂", "B3LYP-D4_lengths_Å": [1.966, 1.978], "ωB97M-V_bond_orders": [0.68, 0.64]}, {"donor": "O", "B3LYP-D4_lengths_Å": [1.689], "ωB97M-V_bond_orders": [1.83]}, {"donor": "OH", "B3LYP-D4_lengths_Å": [1.932], "ωB97M-V_bond_orders": [0.75]}, {"donor": "H₂O", "B3LYP-D4_lengths_Å": [2.13], "ωB97M-V_bond_orders": [0.34]}], "ωB97M-V_charges_e": {"Mo": 1.83, "C₆H₄O₂": -1.01, "OH": -0.45, "O": -0.59, "H₂O": 0.23}, "ωB97M-V_spin_on_the_centre": 0.98, "most_positive_proton": {"on": "O", "ωB97M-V_charge_e": 0.456, "B3LYP-D4_bond_length_Å": 0.974}, "ωB97M-V_levels_eV": {"highest filled": -8.133, "lowest empty": -0.361}, "ωB97M-V_dipole_D": 7.64, "ωB97M-V_SMD_solvation_energy_kJ_per_mol": -106.0, "B3LYP-D4_zero_point_energy_kJ_per_mol": 337.0, "symmetry_number": 0.5, "searched": {"relaxations by the learned potential": 144, "constitutions ranked by DFT": 22, "forms that DFT began to relax": 9}, "other_forms": [{"form": "[MoO(C₆H₄O₂)(OH)(H₂O)₂]", "spin": "doublet", "shape": "octahedral", "donors": {"phenolic O of C₆H₄O₂": 2, "H₂O": 2, "OH": 1, "O": 1}, "free_energy_above_it_with_no_outer_waters_kJ_per_mol": {"ωB97M-V": 5.6, "PBE0-D3(BJ)": 10.3, "r²SCAN-D4": 3.1, "LC-ωPBE-D3(BJ)": 9.4}}], "B3LYP-D4_harmonic_wavenumbers_cm⁻¹": "62 76 131 161 177 191 200 224 243 310 314 328 334 338 433 459 539 573 579 609 645 670 688 760 762 777 827 870 878 956 970 1000 1034 1106 1146 1195 1269 1279 1376 1481 1503 1581 1635 1639 3180 3189 3196 3202 3704 3756 3783", "B3LYP-D4_atoms_Å": "Mo 0.000 0.000 0.000; O 0.980 -1.614 0.587; C 0.735 -2.745 -0.132; C 1.373 -3.967 0.057; C 1.008 -5.048 -0.764; C 0.023 -4.899 -1.746; C -0.623 -3.665 -1.932; C -0.258 -2.595 -1.120; O -0.809 -1.351 -1.177; H 2.140 -4.071 0.828; H 1.502 -6.013 -0.630; H -0.251 -5.748 -2.377; H -1.397 -3.535 -2.693; O -1.763 0.711 0.348; O 0.917 0.987 -1.018; O 0.420 0.748 1.949; H -2.482 0.396 -0.225; H -0.289 1.148 2.484; H 1.000 0.245 2.548", "its_clusters_with_outer_waters": [{"its_form_in_this_cluster": {"form": "[MoO(C₆H₄O₂)(OH)(H₂O)₂]", "spin": "doublet", "shape": "octahedral", "donors": {"phenolic O of C₆H₄O₂": 2, "OH": 1, "O": 1, "H₂O": 2}}, "hydrogen_bonds_given_to_the_outer_waters": 5, "hydrogen_bonds_taken_from_them": 4, "ωB97M-V_charge_on_them_e": 0.1, "B3LYP-D4_bonds_to_the_centre_Å": {"phenolic O of C₆H₄O₂": [1.972, 2.023], "O": [1.689], "OH": [1.966], "H₂O": [2.123, 2.481]}, "ωB97M-V_chemical_potential_less_that_with_no_outer_waters_kJ_per_mol": -12.1}], "the_first_cluster's_B3LYP-D4_atoms_Å": "Mo 0.000 0.000 0.000; O 1.616 -1.191 0.248; C 1.546 -2.384 -0.396; C 2.521 -3.379 -0.340; C 2.312 -4.571 -1.053; C 1.145 -4.761 -1.801; C 0.162 -3.761 -1.855; C 0.370 -2.576 -1.152; O -0.511 -1.544 -1.116; H 3.426 -3.222 0.249; H 3.071 -5.356 -1.017; H 0.994 -5.695 -2.349; H -0.757 -3.894 -2.432; O -1.909 0.419 0.212; O 0.569 1.162 -1.086; O 0.450 1.102 1.758; H -2.552 -0.150 -0.288; H -0.245 1.715 2.150; H 0.834 0.559 2.508; O -3.678 -1.283 -0.958; H -4.567 -1.096 -0.622; H -3.353 -2.045 -0.412; O -2.639 0.086 2.774; H -2.307 0.883 3.225; H -2.472 0.287 1.814; O 1.491 -0.577 3.529; H 2.399 -0.662 3.141; H 1.609 -0.350 4.464; O -0.628 -1.542 1.839; H 0.136 -1.614 2.442; H -1.313 -1.077 2.374; O -2.989 2.854 0.629; H -2.573 1.992 0.367; H -3.932 2.618 0.804; O -5.289 -0.296 2.608; H -4.325 -0.118 2.782; H -5.738 -0.138 3.453; O -1.391 2.678 2.812; H -1.075 3.521 3.172; H -2.019 2.903 2.076; O -2.655 4.661 -1.420; H -2.797 4.028 -0.674; H -2.947 5.517 -1.074; O -5.589 1.996 1.034; H -5.555 1.189 1.600; H -6.168 2.612 1.508; O -2.676 -3.241 0.677; H -1.911 -2.786 1.081; H -3.392 -3.205 1.354; O 3.685 -0.813 1.960; H 3.006 -0.920 1.247; H 4.111 0.038 1.780; O -4.865 -3.049 2.351; H -5.073 -2.091 2.457; H -4.742 -3.379 3.254"}], "run_times": ["a search by a learned potential (OrbMol-v2, with a cheap continuum), with single points by B3LYP-D4 in C-PCM water in PySCF, 3 runs (3 to 14 atoms): 18 to 140 s each on 8 vCPUs (AMD EPYC).", "relaxation of the likeliest forms by B3LYP-D4 in C-PCM water, in PySCF (14 atoms): 350 s on 8 vCPUs (AMD EPYC).", "a search by a learned potential (OrbMol-v2, with a cheap continuum), with single points and forces by B3LYP-D4 in C-PCM water in PySCF, 2 runs (14 to 25 atoms): 196 to 3,680 s each on 8 vCPUs (AMD EPYC).", "relaxation of the likeliest forms by B3LYP-D4 in C-PCM water, in PySCF, 2 runs (3 to 14 atoms): 17 to 51 s each on 4 vCPUs (AMD EPYC).", "vibrations by B3LYP-D4 in C-PCM water, in PySCF, 3 runs (3 to 14 atoms): 5 to 352 s each on 4 vCPUs (AMD EPYC).", "def2-TZVPD single points in PySCF, in four functionals in SMD water, and in ωB97M-V also in C-PCM and a vacuum, 10 runs (3 to 22 atoms): 11 to 1,801 s each on 4 vCPUs (AMD EPYC, Intel Xeon).", "vibrations by B3LYP-D4 in C-PCM water, in PySCF, 3 runs (14 to 22 atoms): 214 to 958 s each on 16 vCPUs (AMD EPYC).", "a search of outer waters by a learned potential (OrbMol-v2, with a cheap continuum), 9 runs (47 to 58 atoms): 547 to 1,308 s each on 32 vCPUs (AMD EPYC, Intel Xeon).", "relaxation with outer waters by B3LYP-D4 in C-PCM water, in PySCF, 11 runs (47 to 50 atoms): 470 to 1,419 s each on 16 vCPUs (AMD EPYC, Intel Xeon).", "a search of outer waters by a learned potential (OrbMol-v2, with a cheap continuum), with a closed-shell stand-in for the centre, 6 runs (47 to 58 atoms): 567 to 1,771 s each on 32 vCPUs (AMD EPYC, Intel Xeon).", "def2-TZVPD single points in PySCF, in three functionals in SMD water, 7 runs (47 to 50 atoms): 753 to 1,502 s each on 16 vCPUs (AMD EPYC, Intel Xeon).", "vibrations with outer waters by B3LYP-D4 in C-PCM water, in PySCF, 14 runs (47 to 55 atoms): 1,084 to 3,145 s each on 32 vCPUs (AMD EPYC, Intel Xeon).", "relaxation of the likeliest forms by B3LYP-D4 in C-PCM water, in PySCF (25 atoms): 2,371 s on 16 vCPUs (AMD EPYC).", "def2-TZVPD single points in PySCF, in four functionals in SMD water, and in ωB97M-V also in C-PCM and a vacuum (25 atoms): 1,006 s on 8 vCPUs (AMD EPYC).", "relaxation with outer waters by B3LYP-D4 in C-PCM water, in PySCF, 4 runs (55 to 58 atoms): 1,059 to 2,157 s each on 32 vCPUs (AMD EPYC).", "def2-TZVPD single points in PySCF, in three functionals in SMD water, 2 runs (55 to 58 atoms): 1,718 to 1,833 s each on 32 vCPUs (AMD EPYC, Intel Xeon)."]}